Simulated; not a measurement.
{"formula": "CrSbS3", "space_group": "P2_1/m", "property": "Mössbauer parameters", "of": {"nucleus": "121Sb"}, "method": {"name": "r²SCAN+rVV10", "program": "dft", "known_error": "In our tests its isomer shifts missed 16 measured ones by 0.5 mm/s on average, and its quadrupole couplings missed 83 measured ones of various elements, three of them Sb's, by 10% in the median."}, "notes": ["The parameters are for atoms at rest. Velocities are for the γ ray of 37.13 keV. The coupling is eQVzz, for the ground level's tabulated quadrupole moment Q of −543 mb (Stone, IAEA, INDC(NDS)-0833, 2021).", "The hyperfine field rests on the calculated magnetic order, leaves out its orbital and dipolar parts, and isn't given as a value. At Sb in Pd₂MnSb it was 15% too large (Phys. Rev. C 13, OSTI 7362589).", "The isomer shift is against InSb, from the density at the nucleus by a straight line that is fitted to the measured shifts of 16 sites. In our tests that line put InSb itself at +0.47 mm/s, and not at zero. How well it ranks similar crystals hasn't been tested.", "Spin–orbit coupling is left out, which can move the gradients at and beside Sb. In our tests it moved some heavy elements' by next to nothing, and Bi's in Bi₂Se₃ by over half.", "The gradients are those of the magnetic state, whose order, uneven filling of the orbitals or slight distortion can give a site a gradient or an asymmetry that the structure's symmetry forbids.", "The remaining notes are on the crystal's structure and ground state.", "Without a U, the gap in r²SCAN+rVV10 of a compound with moments on an open d shell can be several times too narrow.", "r²SCAN+rVV10 can choose the wrong magnetic order, or give one to a crystal that really has none."], "caution": "The crystal's structure or ground state is in some doubt; see the notes after the results.", "structure": {"cell": {"a": 6.513, "b": 3.62, "c": 9.01, "beta": 90.33}, "sites": [["Cr", "2e", 0.0708, 0.25, 0.1685], ["Sb", "2e", 0.4192, 0.25, 0.8013], ["S", "2e", 0.0751, 0.25, 0.6796], ["S", "2e", 0.3872, 0.25, 0.3366], ["S", "2e", 0.8008, 0.25, 0.9858]], "relaxed_in": "r²SCAN+rVV10", "starting_structure": "a calculated one from the Alexandria database"}, "values": {"sites": {"Sb": {"isomer_shift_mm_per_s": -5.94, "quadrupole_coupling_mm_per_s": 6.07, "Vzz_1e21_V_per_m2": -13.8, "asymmetry": 0.34, "Vzz_axis": "at 44° to its shortest bond (to S)", "contact_hyperfine_field_T": null}}}, "ground_state": {"method": "r²SCAN+rVV10", "program": "dft", "energy_above_hull_meV_per_atom": 83, "magnetic_order": "ferromagnetic", "kind_of_order_is_decided_in_this_method": false}, "notes_on_the_results": {"notes": ["At Sb the calculation gives a contact hyperfine field of −54.9 T, counted as positive along the crystal's net spin moment.", "By Löwdin's projections, Sb's valence shell holds 1.85 s and 2.39 p electrons, of which the p orbital along the axis of Vzz holds 0.88 electrons, and the two across it 0.76 each on average. These counts move charge from anions to cations, so they compare only between sites with like neighbours, and to about 0.03 electron. In our tests an imbalance of under 0.2 electron followed the gradient poorly. In a few test crystals an s electron was worth about −19 mm/s of shift, and a p electron +1.", "The remaining notes are on the crystal's structure and ground state.", "The crystal lies 83 meV per atom above another structure of this formula, one from the Materials Project in space group Pnma.", "The magnetic order is undecided, since the lowest states are too close to rank with confidence.", "The gap depends on the order: in r²SCAN+rVV10 and on the same k-points, another state, with opposed spins and no net moment, has a gap that is 0.20 eV wider."]}, "run_times": {"this_property": ["r²SCAN+rVV10 single point with electric field gradients (10 atoms, 160 k-points, spin-polarised): 16 s on 16 vCPUs (AMD EPYC).", "r²SCAN+rVV10 single point (10 atoms, 160 k-points, spin-polarised): 20 s on 16 vCPUs (AMD EPYC).", "Together these used 9.6 vCPU-minutes."]}}